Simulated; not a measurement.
{"material": "amorphous SiO₂/largely crystalline HfO₂ with an oxide layer of 50% In and 50% Li, at 3.6×10¹⁴ cations/cm²", "family": "thinner and thicker dipole layers between amorphous silica and largely crystalline hafnia", "design": {"dopant": "Li", "codopant": "In", "share": 50, "cations": 4}, "added_cations_1e14_per_cm2": {"In": 1.81, "Li": 1.81}, "method": "Learned potentials made this structure. NEP89 quenched the two films, and PET-MAD relaxed them, and then, with every mass set to 25 u, melted the middle of the stack at 5000 K, held it at 3200 K for 4.5 ps, cooled it to 1400 K in 9 ps and then to 100 K, and relaxed it. r²SCAN at 500 eV (PAW, Γ point, dipole correction) then relaxed it for up to 12 steps, towards 0.12 eV/Å. Atoms tagged 0 stayed where the potentials put them, and those tagged 2 moved as one body. The undoped stacks' and crystalline oxides' values were calculated beforehand in the DFT code, with the same PAW files. A threshold shift is the vacuum step of a blank, which is the same stack with a layer of HfO₂, less this stack's. The blank's layer has as many cations as this one. What HSE06 adds to the blank is taken from a blank with eight. No cell was tested for whether bonds still join the silica to the hafnia.", "check_against_measurements": "At this dose the method failed its check. With La, Al and Y, mean shifts from the blank were 0.165 V off, where predicting no shift gives 0.166, though the three came out in the measured order. From the stack with no layer, which wasn't the check's zero, they were 0.05 V off. The measured values were interpolated or scaled from other doses, and the other elements and quantities are unchecked at this one. No measured shift was compared for In. No measured shift was compared for Li.", "limits": "There is no silicon channel, gate metal or fixed charge, and the layer was put at the interface by hand. The potentials have no explicit long-range electrostatics. PET-MAD's energies favour large dipoles more than r²SCAN's do, so it probably exaggerates differences between layers. The slab's free faces can set its gap. The melt's height is fixed by an assumed volume for each oxide, which the added thickness mostly repeats.", "note": "This is one small glass. Its step scatters from glass to glass by 0.6 to 1.2 V, depending on the layer, so only the mean of many is a prediction. A state's shares are as the DFT code divides it among the atoms, and another division would give other shares.", "zero_of_the_shifts": "The blank only adds HfO₂ to HfO₂, which should shift nothing, yet its vacuum step lies 0.21 ± 0.05 V from that of the stack with no layer, for an unknown cause. So the zero of these shifts is unsure by about that much, and those from the blank were mostly more negative than the measured ones.", "threshold_shift_of_all_cells_V": {"mean": -0.477, "standard_error": 0.083, "cells": 128, "mean_from_the_stack_with_no_layer": -0.264}, "r2SCAN": {"vacuum_step_hafnia_less_silica_eV": -1.206, "slab_gap_eV": 3.457, "highest_filled_state_shares": {"O": 0.96, "Si": 0.0, "Hf": 0.04, "In": 0.0, "Li": 0.0}, "lowest_empty_state_shares": {"O": 0.53, "Si": 0.02, "Hf": 0.12, "In": 0.33, "Li": 0.01}, "threshold_shift_V": -1.269, "largest_force_left_eV_per_angstrom": 0.273, "dopants": {"In": {"effective_coordination_number": 4.21, "oxygen_bond_angstrom": 2.064, "share_of_its_oxygens_on_Si": 0.22, "share_of_its_oxygens_on_Hf": 0.78}, "Li": {"effective_coordination_number": 2.84, "oxygen_bond_angstrom": 1.957, "share_of_its_oxygens_on_Si": 0.8, "share_of_its_oxygens_on_Hf": 0.2}}, "Si_O_Si_bridges": 41, "oxygens_on_one_Si": 14, "O_O_bonds": 0}, "structure_from_the_learned_potentials": {"cell_angstrom": [10.5, 10.5, 27.0], "elements": "O O O O O O Si Si Si O O O Si O Si Si Si Si O O O O O Si O O O Si O O Si O O O Si O O O Si O O Si O O O O O Si Si O Si O O O O O Si O O Si O Si O Si Si Si O O Si O O O O Hf Hf O Hf Hf O O Hf O O O Hf O O O O O O O Hf O Hf O O O O O Hf Hf O O O Hf Hf Hf O Hf O Hf O O O Hf O Hf O O O O O Hf O O O O O Hf O O Hf O Hf O O O Hf O O Hf Hf O In Li Li O O O O In", "tags": "11001100000011010001100001110101101101101100000100001011100001010101011112222112122221212122212121222122211211112112121221211112221211111111221211111111", "positions_angstrom": [[8.796, 7.05, 17.152], [2.613, 5.578, 10.407], [2.245, 6.961, 5.807], [9.739, 0.756, 5.021], [0.04, 1.287, 10.547], [7.429, 10.044, 9.813], [4.377, 3.445, 6.589], [8.325, 4.834, 6.369], [2.793, 5.748, 6.736], [3.972, 4.904, 5.956], [1.731, 2.239, 8.659], [9.006, 8.667, 5.348], [2.196, 0.029, 17.229], [3.299, 5.36, 15.133], [6.05, 4.673, 8.597], [6.834, 0.107, 11.261], [5.438, 9.182, 6.425], [8.047, 7.608, 6.146], [8.058, 1.578, 6.791], [2.22, 0.328, 11.464], [3.821, 7.841, 10.468], [2.16, 9.079, 7.558], [0.265, 2.458, 6.597], [9.608, 6.411, 8.38], [4.755, 3.789, 8.149], [7.26, 4.061, 9.556], [1.262, 4.786, 12.93], [0.67, 10.372, 11.012], [3.973, 8.956, 5.75], [8.605, 3.965, 11.761], [6.451, 1.424, 6.669], [7.573, 1.506, 11.537], [3.797, 4.783, 12.472], [10.213, 9.863, 7.228], [8.739, 4.366, 10.173], [10.029, 3.539, 9.611], [1.187, 9.284, 5.15], [5.336, 5.848, 9.472], [2.418, 1.194, 12.894], [9.506, 5.06, 7.482], [9.206, 5.925, 9.886], [2.396, 4.604, 11.704], [5.422, 9.258, 8.068], [1.712, 4.614, 7.207], [3.032, 2.526, 6.475], [6.487, 8.022, 6.019], [5.645, 2.652, 5.957], [3.792, 6.489, 9.629], [9.346, 2.083, 5.931], [3.34, 6.514, 8.048], [2.411, 8.58, 6.022], [6.914, 4.845, 7.216], [6.787, 9.721, 12.586], [8.411, 7.38, 7.754], [0.778, 9.447, 9.691], [7.556, 4.371, 16.265], [0.792, 2.586, 9.962], [0.404, 7.352, 8.151], [8.251, 6.157, 5.432], [1.647, 2.975, 7.23], [6.047, 0.08, 5.865], [3.774, 9.619, 14.638], [5.942, 1.275, 8.202], [7.738, 2.767, 12.547], [10.173, 9.781, 5.607], [6.01, 10.396, 9.052], [8.738, 3.546, 5.447], [5.285, 0.176, 10.526], [0.667, 8.96, 8.172], [1.029, 1.856, 13.374], [10.362, 9.626, 12.138], [1.832, 3.214, 11.04], [4.378, 3.009, 15.819], [2.112, 4.324, 20.447], [9.109, 4.318, 20.453], [0.36, 0.182, 20.156], [0.365, 6.907, 21.548], [7.381, 8.356, 17.806], [0.664, 3.644, 15.739], [7.363, 5.433, 20.168], [9.411, 0.153, 16.554], [7.363, 0.184, 20.162], [5.614, 5.764, 21.979], [0.344, 2.904, 19.964], [3.861, 1.654, 21.548], [9.118, 9.427, 18.267], [2.11, 0.514, 21.965], [6.292, 3.108, 13.079], [5.608, 2.952, 21.933], [9.005, 1.955, 17.264], [2.12, 8.207, 21.912], [3.879, 8.156, 19.96], [0.356, 1.656, 21.547], [8.406, 7.81, 14.199], [3.87, 6.909, 21.548], [0.19, 9.08, 16.144], [9.115, 8.205, 21.925], [0.904, 1.016, 16.967], [2.116, 5.768, 21.971], [2.103, 2.954, 21.914], [5.615, 9.569, 20.444], [0.212, 7.89, 17.758], [9.111, 0.509, 21.973], [3.864, 0.184, 20.154], [5.62, 8.206, 21.923], [7.438, 3.283, 17.815], [4.668, 3.717, 13.938], [5.614, 4.318, 20.456], [4.156, 8.21, 13.984], [4.05, 3.118, 17.736], [1.397, 7.477, 14.034], [7.982, 6.003, 15.282], [5.606, 0.509, 21.971], [9.736, 5.383, 14.544], [5.25, 10.317, 14.95], [7.359, 1.655, 21.555], [6.196, 5.496, 14.328], [9.11, 9.568, 20.446], [2.631, 10.385, 13.868], [9.118, 5.762, 21.977], [3.869, 2.905, 19.967], [1.79, 9.38, 18.283], [3.867, 5.431, 20.163], [10.442, 3.432, 13.868], [8.718, 2.518, 13.802], [5.967, 1.81, 17.701], [3.21, 9.635, 16.203], [9.102, 2.952, 21.931], [7.357, 2.902, 19.97], [2.113, 9.573, 20.44], [7.339, 10.057, 16.552], [0.361, 5.43, 20.162], [5.232, 0.196, 16.992], [5.602, 4.268, 18.326], [0.31, 3.108, 17.652], [9.259, 4.202, 18.363], [2.159, 3.798, 18.197], [8.932, 10.381, 14.63], [1.341, 5.837, 15.026], [5.591, 9.295, 18.3], [0.359, 8.155, 19.962], [7.367, 6.909, 21.555], [7.215, 9.357, 14.476], [7.369, 8.153, 19.965], [10.343, 8.759, 13.942], [3.46, 7.46, 12.289], [3.586, 9.664, 10.484], [6.443, 7.684, 16.037], [1.139, 6.45, 16.907], [3.67, 2.149, 13.098], [3.409, 1.065, 17.651], [4.804, 6.679, 15.199]]}, "structure_after_r2SCAN": {"cell_angstrom": [10.5, 10.5, 27.0], "elements": "O O O O O O Si Si Si O O O Si O Si Si Si Si O O O O O Si O O O Si O O Si O O O Si O O O Si O O Si O O O O O Si Si O Si O O O O O Si O O Si O Si O Si Si Si O O Si O O O O Hf Hf O Hf Hf O O Hf O O O Hf O O O O O O O Hf O Hf O O O O O Hf Hf O O O Hf Hf Hf O Hf O Hf O O O Hf O Hf O O O O O Hf O O O O O Hf O O Hf O Hf O O O Hf O O Hf Hf O In Li Li O O O O In", "tags": "11001100000011010001100001110101101101101100000100001011100001010101011112222112122221212122212121222122211211112112121221211112221211111111221211111111", "positions_angstrom": [[9.464, 6.701, 17.056], [2.801, 5.415, 10.415], [2.245, 6.961, 5.807], [9.739, 0.756, 5.021], [0.174, 1.207, 10.659], [7.627, 10.069, 9.574], [4.377, 3.445, 6.589], [8.325, 4.834, 6.369], [2.793, 5.748, 6.736], [3.972, 4.904, 5.956], [1.731, 2.239, 8.659], [9.006, 8.667, 5.348], [2.796, -0.307, 17.139], [3.828, 5.056, 14.858], [6.05, 4.673, 8.597], [7.168, 0.078, 11.089], [5.438, 9.182, 6.425], [8.047, 7.608, 6.146], [8.058, 1.578, 6.791], [2.461, 0.21, 11.342], [3.797, 7.776, 10.496], [2.16, 9.079, 7.558], [0.265, 2.458, 6.597], [9.608, 6.411, 8.38], [4.755, 3.789, 8.149], [7.271, 4.042, 9.518], [1.82, 4.48, 12.993], [0.873, 10.294, 11.024], [3.973, 8.956, 5.75], [8.513, 4.05, 11.753], [6.451, 1.424, 6.669], [7.818, 1.527, 11.311], [4.261, 4.273, 12.18], [10.213, 9.863, 7.228], [8.732, 4.355, 10.172], [10.031, 3.466, 9.697], [1.187, 9.284, 5.15], [5.395, 5.89, 9.433], [2.865, 0.838, 12.83], [9.506, 5.06, 7.482], [9.228, 5.903, 9.879], [2.775, 4.337, 11.622], [5.422, 9.258, 8.068], [1.712, 4.614, 7.207], [3.032, 2.526, 6.475], [6.487, 8.022, 6.019], [5.645, 2.652, 5.957], [3.838, 6.453, 9.622], [9.346, 2.083, 5.931], [3.34, 6.514, 8.048], [2.411, 8.58, 6.022], [6.914, 4.845, 7.216], [7.37, 9.643, 12.359], [8.411, 7.38, 7.754], [0.785, 9.432, 9.677], [8.197, 3.981, 16.124], [0.818, 2.523, 9.987], [0.404, 7.352, 8.151], [8.251, 6.157, 5.432], [1.647, 2.975, 7.23], [6.047, 0.08, 5.865], [4.37, 9.269, 14.484], [5.942, 1.275, 8.202], [8.065, 2.643, 12.478], [10.173, 9.781, 5.607], [6.119, 10.378, 8.999], [8.738, 3.546, 5.447], [5.542, 0.064, 10.544], [0.667, 8.96, 8.172], [1.549, 1.447, 13.515], [10.729, 9.446, 12.181], [1.916, 3.074, 11.036], [4.749, 2.737, 15.73], [2.731, 3.906, 20.36], [9.728, 3.9, 20.366], [0.979, -0.235, 20.068], [0.984, 6.49, 21.461], [7.97, 7.908, 17.733], [1.185, 3.352, 15.723], [7.982, 5.015, 20.081], [9.952, -0.213, 16.51], [7.982, -0.234, 20.075], [6.233, 5.346, 21.892], [0.963, 2.486, 19.877], [4.48, 1.237, 21.461], [9.713, 9.056, 18.192], [2.729, 0.097, 21.878], [6.748, 2.609, 13.37], [6.228, 2.534, 21.845], [9.587, 1.579, 17.208], [2.739, 7.79, 21.824], [4.498, 7.739, 19.872], [0.975, 1.238, 21.46], [8.843, 7.596, 14.166], [4.489, 6.492, 21.46], [0.745, 8.742, 16.024], [9.735, 7.787, 21.838], [1.495, 0.662, 16.912], [2.735, 5.35, 21.884], [2.722, 2.536, 21.827], [6.234, 9.151, 20.356], [0.822, 7.542, 17.665], [9.731, 0.092, 21.886], [4.484, -0.234, 20.066], [6.239, 7.788, 21.836], [8.041, 2.939, 17.704], [5.041, 3.394, 13.846], [6.234, 3.901, 20.368], [4.716, 7.822, 13.931], [4.632, 2.724, 17.656], [1.935, 7.194, 13.842], [8.488, 5.664, 15.183], [6.226, 0.091, 21.884], [10.304, 5.126, 14.473], [5.844, 9.964, 14.806], [7.978, 1.238, 21.468], [6.763, 5.183, 14.192], [9.73, 9.151, 20.359], [3.284, 9.912, 13.528], [9.737, 5.344, 21.89], [4.488, 2.487, 19.879], [2.414, 9.014, 18.166], [4.486, 5.014, 20.076], [11.018, 3.115, 13.852], [9.311, 2.32, 13.445], [6.591, 1.451, 17.431], [3.74, 9.383, 16.004], [9.722, 2.535, 21.844], [7.976, 2.484, 19.883], [2.732, 9.155, 20.352], [7.913, 9.559, 16.394], [0.98, 5.012, 20.075], [5.848, -0.205, 16.877], [6.209, 3.856, 18.235], [0.908, 2.72, 17.602], [9.859, 3.825, 18.283], [2.758, 3.417, 18.137], [9.511, 10.24, 14.559], [1.88, 5.574, 14.911], [6.225, 8.96, 18.23], [0.978, 7.737, 19.875], [7.986, 6.491, 21.467], [7.839, 9.268, 14.231], [7.988, 7.736, 19.878], [10.847, 8.439, 13.9], [3.435, 7.499, 12.385], [3.818, 9.572, 10.457], [6.958, 6.975, 16.266], [1.847, 6.193, 16.795], [4.105, 1.793, 13.031], [4.038, 0.671, 17.597], [5.373, 6.306, 15.132]]}, "run_times": ["melt and quench of 2 cells with the learned potential PET-MAD, 64 runs (152 atoms): 3,425 to 6,943 s each on 4 vCPUs (AMD EPYC, Intel Xeon).", "r²SCAN relaxation, 128 runs (152 atoms): 103 to 882 s each on 16 vCPUs (AMD EPYC, Intel Xeon).", "HSE06 single point, 4 runs (152 atoms): 341 to 690 s each on 16 vCPUs (AMD EPYC, Intel Xeon)."]}